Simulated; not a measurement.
{"formula": "InTa7O19", "space_group": "P-6c2", "property": "lattice thermal conductivity", "of": {"temperature_K": 600}, "method": {"name": "the phonons' Boltzmann equation with three-phonon, four-phonon and isotope scattering, and wave-like tunnelling between branches, on forces from r²SCAN", "program": "The DFT code, phono3py 4.13 and FourPhonon 1.3, with our own scripts for the force constants", "known_error": "In our tests near 300 K, some in PBEsol, crystals that were too anharmonic for this method or had imaginary modes came out at 0.3 to 4 times the measured value."}, "notes": ["The crystal is taken as perfectly ordered, and any mixing of its elements on one kind of site, as in a solid solution, would usually lower the conductivity, and greatly if their masses differ widely.", "An element's sites are numbered in the order in which the structure lists them.", "Wavevectors q are in the reciprocal axes of the conventional cell.", "The values leave out spin–orbit coupling.", "The remaining notes are on the crystal's structure and ground state.", "The gap in r²SCAN is typically 20 to 30% too narrow, by our tests."], "caution": "Some of these results are doubtful; see the notes after them.", "values": {"conductivity_W_per_m_K": null}, "structure": {"cell": {"a": 6.19, "c": 20.011}, "sites": [["In", "2a", 0, 0, 0], ["Ta", "2c", "1/3", "2/3", 0], ["Ta", "12l", 0.0268, 0.3324, 0.1558], ["O", "4g", 0, 0, 0.1369], ["O", "4h", "1/3", "2/3", 0.1622], ["O", "6k", 0.0493, 0.301, 0.25], ["O", "12l", 0.0987, 0.3678, 0.0553], ["O", "12l", 0.4213, 0.0876, 0.6529]], "relaxed_in": "r²SCAN", "starting_structure": "a calculated one from the Materials Project"}, "ground_state": {"method": "r²SCAN", "program": "dft", "energy_above_hull_meV_per_atom": 32, "magnetic_order": "none"}, "notes_on_the_results": {"notes": ["The conductivity isn't settled, since at 600 K the calculated widths of its phonons are on average 13.4% of their frequencies, and we trust this perturbation theory only up to 8%. The fitted force constants give no imaginary phonon.", "The solution itself came to 1.42 W/(m K), as a mean over directions. That and the figures below may be far off, and count as no values. In our tests, crystals that were too anharmonic mostly came out at 0.4 to 0.9 times their measured conductivities, but CuI at 4 times. The force constants were fitted to the forces in 26 randomly displaced supercells, with Born charges found by perturbation theory with r²SCAN.", "By direction, the solution came to 1.31 W/(m K) in the plane of a and b, and 1.63 along c.", "The heat capacity is 3.09 MJ/(m³ K). In displacements as large as classical thermal motion's, the cubic forces are 17% of the harmonic ones. The strongest bonds set that figure, which says little of a loosely held atom. Over all the modes, most of which carry little heat, the phonons' widths are on average 13.4% of their frequencies. Four-phonon collisions make 25% of the scattering of those that carry the heat.", "Half of the heat is carried by phonons below 93 cm⁻¹, and nine tenths below 568, in a spectrum that reaches 992 and whose widest gap runs from 813 to 869. Half is carried by free paths of over 0.58 nm, in modes that hold 3.7% of the heat capacity. Half is carried by phonons that are faster than 2.1 km/s, and half by those that live longer than 0.35 ps. These medians follow whichever modes still carry the heat, so more scattering can raise them.", "By frequency, in steps of 100 cm⁻¹ from zero, the shares of the heat are 52, 18, 6, 5, 5, 6, 2 and 3%, with 3% above 800. By branch, counted from the lowest at each wavevector, the first 6 carry 10, 5, 5, 3, 9 and 1%, and the other 156 together 67%.", "These are the 8 modes with the largest shares of the heat on this mesh of 75 wavevectors, each with its number of equivalent wavevectors, its frequency, speed and lifetime, and their joint share: branch 5 at q = (0, 0, 1/3), ×2, 36 cm⁻¹, 6.3 km/s, 4.5 ps, 8.0%; branch 1 at q = (1/5, 0, 1/3), ×12, 36 cm⁻¹, 3.2 km/s, 0.86 ps, 5.3%; branch 8 at q = (1/5, 0, 0), ×6, 69 cm⁻¹, 4.2 km/s, 0.82 ps, 5.3%; branch 3 at q = (1/5, 0, 1/3), ×12, 45 cm⁻¹, 2.5 km/s, 1.3 ps, 2.9%; branch 1 at q = (0, 0, 1/3), ×2, 14 cm⁻¹, 2.5 km/s, 8.4 ps, 2.3%; branch 2 at q = (0, 0, 1/3), ×2, 14 cm⁻¹, 2.5 km/s, 8.4 ps, 2.3%; branch 1 at q = (1/5, 0, 0), ×6, 29 cm⁻¹, 2.0 km/s, 1.3 ps, 1.9%; branch 16 at q = (1/5, 0, 1/3), ×12, 93 cm⁻¹, 2.8 km/s, 0.67 ps, 1.9%. The modes nearest Γ also stand for the longer waves that the mesh misses, so their shares, and those of the lowest frequencies, depend on the mesh. The four-phonon rates are sampled at random, so the lifetime and share of a mode that is scattered mostly that way can be far off.", "It would be 10% higher without four-phonon scattering, the same with one isotope of each element, and the same by relaxation times. Tunnelling between modes gives 78% of it, or 1.1 W/(m K), which is left out of the shares of the heat above. In grains of 100 nm, whose walls scatter every phonon, it is 1.41 W/(m K), or 99% as much. That includes 1.1 W/(m K) of tunnelling, which was calculated again with the walls' scattering added to the modes' widths. Of the heat in those grains, tunnelling aside, half is carried below 98 cm⁻¹ and nine tenths below 581, and the lowest three branches carry 19%. With tunnelling, the conductivity within such a grain is 1.31 W/(m K) along a, 1.31 along b and 1.61 along c. Tunnelling isn't calculated again for the mean values without four-phonon scattering and with one isotope of each element, but is held at 1.1 W/(m K).", "By the fitted force constants, the lowest optical mode at Γ is 38 cm⁻¹, moving the atoms mostly perpendicular to c, with 83% of its kinetic energy on Ta (82% on Ta2) and 17% on O; and the lowest mode of the waves that double the cell, at A, is 21 cm⁻¹, moving the atoms mostly perpendicular to c, with 77% of its kinetic energy on Ta (67% on Ta2) and 17% on O. Under 40 cm⁻¹ the fit can be off by tens of cm⁻¹, and can hide a weak instability. A mode can be low because its atoms are heavy, so these shares needn't show which atom is held most loosely.", "At 600 K its phonons are strongly damped. Heat then also shifts their frequencies, which is left out, and can change the value by a third or more.", "A separate calculation of its harmonic spectrum, by frozen waves, found no imaginary mode at its own wavevectors."]}, "run_times": {"this_property": ["Drawing of randomly displaced supercells: 5 s on 4 vCPUs (AMD EPYC).", "r²SCAN single point, 30 runs: from 26 s (216 atoms, 2 k-points) to 2.1 min (270 atoms, 2 k-points) on 16 vCPUs, summing to 23 min.", "r²SCAN DFPT permittivity and Born charges with their ground state (54 atoms, 50 k-points, further k-points of its own for the field's response): 42 s on 16 vCPUs (AMD EPYC 9R45).", "phono3py and FourPhonon, phonon Boltzmann transport with three-phonon scattering and randomly sampled four-phonon processes, after a fit of force constants to given forces (54 atoms, 75 three-phonon q-points): 8.6 min on 16 vCPUs (Intel Xeon).", "Together these used 8.7 vCPU-hours."]}}